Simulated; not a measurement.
{"series": "A molecule breaks one of a surface atom's bonds (the etchant: HF; the proton's relay: none; the surface: Si(100)-(2×1), with one F on each dimer atom; the site: 1; the atom's end groups: F; the atom's bonds to the solid: 3; the reacting element: Sn; the kind of bond: one to the solid)", "what_changes": "the bond", "about": "These values are gathered from the members' own records, and the series may have further members that aren't given here. A pair of members is compared in the methods that have both. The methods disagree on it if two put it in opposite orders, each by more than any stated margin, and it's otherwise too close to tell if one is within that margin. Signs are counted likewise. A percentage is null where the mean size is within the margin. Agreement between methods doesn't show that they're right.", "quantities": [{"quantity": "the barrier from the lowest earlier minimum on the surface to the saddle, in eV", "methods_and_checks": ["Plane-wave PAW DFT on slabs in VASP 6.6.1, with no zero-point terms. A learned potential proposed the structures, r²SCAN+rVV10 converged them, and any other method is a single point on those. Where 17 saddles from the same search were set against experiments, mostly for small molecules on silicon and metals, r²SCAN+rVV10's energy from the gas was off by 0.38 eV on average (70% of their mean size), and too low in 16. Against seven measured activation energies of eliminations from silanes, halodisilanes and germanes in the gas, r²SCAN+rVV10 with zero-point terms was off by 0.18 eV on average (8%), and missed our mark on the changes between like reactions (0.28 eV off, or about 100% of their mean size). On those molecules ωB97M-V (7%) and CCSD(T) (5%) met our marks. The highest step of one atom's removal didn't predict the measured activation energies of eight whole etches of Si and SiO₂, and missed our mark. Three of those, all by halogens or their atoms, had a stage for which no path to a stable product was found, and the other five were off by 0.8 eV on average (about 80%). These checks, and any counts of repeated searches, are from calculations in our DFT code, another code. The quickest 26 of 28 steps that were searched afresh in both codes had the same sort of outcome, though in one a search found only a part of the path. Their r²SCAN+rVV10 barriers and other energies differed by a mean 0.018 eV (under 2%), and by at most 0.05 eV but for two reaction energies (0.13 and 0.28 eV), whose searches probably found different products. The other 2 weren't compared. RPBE has no dispersion term, so can put a state that dispersion binds, as it does a large adsorbed molecule, far too high. The methods' agreement is therefore also counted without it. A value “on a cluster” is a hybrid's on the slab, corrected to the named method on a cluster that is cut from it, and so isn't independent of that hybrid's."], "members": [{"member": "to *Si (a back bond)", "r²SCAN+rVV10": 1.62, "HSE06-D3(BJ)": 1.8, "rev-vdW-DF2": 1.57, "RPBE": 1.54, "ωB97M-V on a cluster": 1.9}, {"member": "to *SiF (a dimer bond)", "r²SCAN+rVV10": 1.45, "HSE06-D3(BJ)": 1.53, "rev-vdW-DF2": 1.36, "RPBE": 1.37, "ωB97M-V on a cluster": 1.59}], "agreement": {"margin": 0.03, "all methods but RPBE and ωB97M-V on a cluster": {"on_each_member's_sign": {"agree": 2, "disagree": 0}, "on_each_pair's_order": {"agree": 1, "disagree": 0}}, "all methods": {"on_each_member's_sign": {"agree": 2, "disagree": 0}, "on_each_pair's_order": {"agree": 1, "disagree": 0}}, "HSE06-D3(BJ) against r²SCAN+rVV10": {"on_each_member's_sign": {"agree": 2, "disagree": 0}, "on_each_pair's_order": {"agree": 1, "disagree": 0}, "mean_difference": 0.13, "mean_absolute_difference_as_percent_of_the_mean_size": 8.5, "mean_absolute_difference_in_changes_between_members_as_percent_of_their_mean_size": 58.8}, "rev-vdW-DF2 against r²SCAN+rVV10": {"on_each_member's_sign": {"agree": 2, "disagree": 0}, "on_each_pair's_order": {"agree": 1, "disagree": 0}, "mean_difference": -0.07, "mean_absolute_difference_as_percent_of_the_mean_size": 4.6, "mean_absolute_difference_in_changes_between_members_as_percent_of_their_mean_size": 23.5}, "RPBE against r²SCAN+rVV10": {"on_each_member's_sign": {"agree": 2, "disagree": 0}, "on_each_pair's_order": {"agree": 1, "disagree": 0}, "mean_difference": -0.08, "mean_absolute_difference_as_percent_of_the_mean_size": 5.2, "mean_absolute_difference_in_changes_between_members_as_percent_of_their_mean_size": 0.0}, "ωB97M-V on a cluster against r²SCAN+rVV10": {"on_each_member's_sign": {"agree": 2, "disagree": 0}, "on_each_pair's_order": {"agree": 1, "disagree": 0}, "mean_difference": 0.21, "mean_absolute_difference_as_percent_of_the_mean_size": 13.7, "mean_absolute_difference_in_changes_between_members_as_percent_of_their_mean_size": 82.4}}}, {"quantity": "the largest rise on the whole way from the reactants to the products, any desorption included, in eV", "methods_and_checks": ["Plane-wave PAW DFT on slabs in VASP 6.6.1, with no zero-point terms. A learned potential proposed the structures, r²SCAN+rVV10 converged them, and any other method is a single point on those. Where 17 saddles from the same search were set against experiments, mostly for small molecules on silicon and metals, r²SCAN+rVV10's energy from the gas was off by 0.38 eV on average (70% of their mean size), and too low in 16. Against seven measured activation energies of eliminations from silanes, halodisilanes and germanes in the gas, r²SCAN+rVV10 with zero-point terms was off by 0.18 eV on average (8%), and missed our mark on the changes between like reactions (0.28 eV off, or about 100% of their mean size). On those molecules ωB97M-V (7%) and CCSD(T) (5%) met our marks. The highest step of one atom's removal didn't predict the measured activation energies of eight whole etches of Si and SiO₂, and missed our mark. Three of those, all by halogens or their atoms, had a stage for which no path to a stable product was found, and the other five were off by 0.8 eV on average (about 80%). These checks, and any counts of repeated searches, are from calculations in our DFT code, another code. The quickest 26 of 28 steps that were searched afresh in both codes had the same sort of outcome, though in one a search found only a part of the path. Their r²SCAN+rVV10 barriers and other energies differed by a mean 0.018 eV (under 2%), and by at most 0.05 eV but for two reaction energies (0.13 and 0.28 eV), whose searches probably found different products. The other 2 weren't compared. RPBE has no dispersion term, so can put a state that dispersion binds, as it does a large adsorbed molecule, far too high. The methods' agreement is therefore also counted without it. A value “on a cluster” is a hybrid's on the slab, corrected to the named method on a cluster that is cut from it, and so isn't independent of that hybrid's."], "members": [{"member": "to *Si (a back bond)", "r²SCAN+rVV10": 1.62, "HSE06-D3(BJ)": 1.8, "rev-vdW-DF2": 1.57, "RPBE": 1.54, "ωB97M-V on a cluster": 1.9}, {"member": "to *SiF (a dimer bond)", "r²SCAN+rVV10": 1.45, "HSE06-D3(BJ)": 1.53, "rev-vdW-DF2": 1.36, "RPBE": 1.37, "ωB97M-V on a cluster": 1.59}], "agreement": {"margin": 0.03, "all methods but RPBE and ωB97M-V on a cluster": {"on_each_member's_sign": {"agree": 2, "disagree": 0}, "on_each_pair's_order": {"agree": 1, "disagree": 0}}, "all methods": {"on_each_member's_sign": {"agree": 2, "disagree": 0}, "on_each_pair's_order": {"agree": 1, "disagree": 0}}, "HSE06-D3(BJ) against r²SCAN+rVV10": {"on_each_member's_sign": {"agree": 2, "disagree": 0}, "on_each_pair's_order": {"agree": 1, "disagree": 0}, "mean_difference": 0.13, "mean_absolute_difference_as_percent_of_the_mean_size": 8.5, "mean_absolute_difference_in_changes_between_members_as_percent_of_their_mean_size": 58.8}, "rev-vdW-DF2 against r²SCAN+rVV10": {"on_each_member's_sign": {"agree": 2, "disagree": 0}, "on_each_pair's_order": {"agree": 1, "disagree": 0}, "mean_difference": -0.07, "mean_absolute_difference_as_percent_of_the_mean_size": 4.6, "mean_absolute_difference_in_changes_between_members_as_percent_of_their_mean_size": 23.5}, "RPBE against r²SCAN+rVV10": {"on_each_member's_sign": {"agree": 2, "disagree": 0}, "on_each_pair's_order": {"agree": 1, "disagree": 0}, "mean_difference": -0.08, "mean_absolute_difference_as_percent_of_the_mean_size": 5.2, "mean_absolute_difference_in_changes_between_members_as_percent_of_their_mean_size": 0.0}, "ωB97M-V on a cluster against r²SCAN+rVV10": {"on_each_member's_sign": {"agree": 2, "disagree": 0}, "on_each_pair's_order": {"agree": 1, "disagree": 0}, "mean_difference": 0.21, "mean_absolute_difference_as_percent_of_the_mean_size": 13.7, "mean_absolute_difference_in_changes_between_members_as_percent_of_their_mean_size": 82.4}}}, {"quantity": "the saddle's energy from the gas, in eV", "methods_and_checks": ["Plane-wave PAW DFT on slabs in VASP 6.6.1, with no zero-point terms. A learned potential proposed the structures, r²SCAN+rVV10 converged them, and any other method is a single point on those. Where 17 saddles from the same search were set against experiments, mostly for small molecules on silicon and metals, r²SCAN+rVV10's energy from the gas was off by 0.38 eV on average (70% of their mean size), and too low in 16. Against seven measured activation energies of eliminations from silanes, halodisilanes and germanes in the gas, r²SCAN+rVV10 with zero-point terms was off by 0.18 eV on average (8%), and missed our mark on the changes between like reactions (0.28 eV off, or about 100% of their mean size). On those molecules ωB97M-V (7%) and CCSD(T) (5%) met our marks. The highest step of one atom's removal didn't predict the measured activation energies of eight whole etches of Si and SiO₂, and missed our mark. Three of those, all by halogens or their atoms, had a stage for which no path to a stable product was found, and the other five were off by 0.8 eV on average (about 80%). These checks, and any counts of repeated searches, are from calculations in our DFT code, another code. The quickest 26 of 28 steps that were searched afresh in both codes had the same sort of outcome, though in one a search found only a part of the path. Their r²SCAN+rVV10 barriers and other energies differed by a mean 0.018 eV (under 2%), and by at most 0.05 eV but for two reaction energies (0.13 and 0.28 eV), whose searches probably found different products. The other 2 weren't compared. RPBE has no dispersion term, so can put a state that dispersion binds, as it does a large adsorbed molecule, far too high. The methods' agreement is therefore also counted without it. A value “on a cluster” is a hybrid's on the slab, corrected to the named method on a cluster that is cut from it, and so isn't independent of that hybrid's."], "members": [{"member": "to *Si (a back bond)", "r²SCAN+rVV10": 0.95, "HSE06-D3(BJ)": 1.26, "rev-vdW-DF2": 0.97, "RPBE": 1.35, "ωB97M-V on a cluster": 1.31}, {"member": "to *SiF (a dimer bond)", "r²SCAN+rVV10": 0.77, "HSE06-D3(BJ)": 0.98, "rev-vdW-DF2": 0.76, "RPBE": 1.18, "ωB97M-V on a cluster": 1.02}], "agreement": {"margin": 0.03, "all methods but RPBE and ωB97M-V on a cluster": {"on_each_member's_sign": {"agree": 2, "disagree": 0}, "on_each_pair's_order": {"agree": 1, "disagree": 0}}, "all methods": {"on_each_member's_sign": {"agree": 2, "disagree": 0}, "on_each_pair's_order": {"agree": 1, "disagree": 0}}, "HSE06-D3(BJ) against r²SCAN+rVV10": {"on_each_member's_sign": {"agree": 2, "disagree": 0}, "on_each_pair's_order": {"agree": 1, "disagree": 0}, "mean_difference": 0.26, "mean_absolute_difference_as_percent_of_the_mean_size": 30.2, "mean_absolute_difference_in_changes_between_members_as_percent_of_their_mean_size": 55.6}, "rev-vdW-DF2 against r²SCAN+rVV10": {"on_each_member's_sign": {"agree": 2, "disagree": 0}, "on_each_pair's_order": {"agree": 1, "disagree": 0}, "mean_difference": 0.005, "mean_absolute_difference_as_percent_of_the_mean_size": 1.7, "mean_absolute_difference_in_changes_between_members_as_percent_of_their_mean_size": 16.7}, "RPBE against r²SCAN+rVV10": {"on_each_member's_sign": {"agree": 2, "disagree": 0}, "on_each_pair's_order": {"agree": 1, "disagree": 0}, "mean_difference": 0.405, "mean_absolute_difference_as_percent_of_the_mean_size": 47.1, "mean_absolute_difference_in_changes_between_members_as_percent_of_their_mean_size": 5.6}, "ωB97M-V on a cluster against r²SCAN+rVV10": {"on_each_member's_sign": {"agree": 2, "disagree": 0}, "on_each_pair's_order": {"agree": 1, "disagree": 0}, "mean_difference": 0.305, "mean_absolute_difference_as_percent_of_the_mean_size": 35.5, "mean_absolute_difference_in_changes_between_members_as_percent_of_their_mean_size": 61.1}}}, {"quantity": "the adsorption energy, in eV", "methods_and_checks": ["Plane-wave PAW DFT on slabs in VASP 6.6.1, with no zero-point terms. A learned potential proposed the structures, r²SCAN+rVV10 converged them, and any other method is a single point on those. Where 17 saddles from the same search were set against experiments, mostly for small molecules on silicon and metals, r²SCAN+rVV10's energy from the gas was off by 0.38 eV on average (70% of their mean size), and too low in 16. Against seven measured activation energies of eliminations from silanes, halodisilanes and germanes in the gas, r²SCAN+rVV10 with zero-point terms was off by 0.18 eV on average (8%), and missed our mark on the changes between like reactions (0.28 eV off, or about 100% of their mean size). On those molecules ωB97M-V (7%) and CCSD(T) (5%) met our marks. The highest step of one atom's removal didn't predict the measured activation energies of eight whole etches of Si and SiO₂, and missed our mark. Three of those, all by halogens or their atoms, had a stage for which no path to a stable product was found, and the other five were off by 0.8 eV on average (about 80%). These checks, and any counts of repeated searches, are from calculations in our DFT code, another code. The quickest 26 of 28 steps that were searched afresh in both codes had the same sort of outcome, though in one a search found only a part of the path. Their r²SCAN+rVV10 barriers and other energies differed by a mean 0.018 eV (under 2%), and by at most 0.05 eV but for two reaction energies (0.13 and 0.28 eV), whose searches probably found different products. The other 2 weren't compared. RPBE has no dispersion term, so can put a state that dispersion binds, as it does a large adsorbed molecule, far too high. The methods' agreement is therefore also counted without it. A value “on a cluster” is a hybrid's on the slab, corrected to the named method on a cluster that is cut from it, and so isn't independent of that hybrid's."], "members": [{"member": "to *Si (a back bond)", "r²SCAN+rVV10": -0.67, "HSE06-D3(BJ)": -0.55, "rev-vdW-DF2": -0.6, "RPBE": -0.19, "ωB97M-V on a cluster": -0.59}, {"member": "to *SiF (a dimer bond)", "r²SCAN+rVV10": -0.67, "HSE06-D3(BJ)": -0.55, "rev-vdW-DF2": -0.6, "RPBE": -0.19, "ωB97M-V on a cluster": -0.57}], "agreement": {"margin": 0.03, "all methods but RPBE and ωB97M-V on a cluster": {"on_each_member's_sign": {"agree": 2, "disagree": 0}, "on_each_pair's_order": {"agree": 0, "disagree": 0, "too_close_to_tell": 1}}, "all methods": {"on_each_member's_sign": {"agree": 2, "disagree": 0}, "on_each_pair's_order": {"agree": 0, "disagree": 0, "too_close_to_tell": 1}}, "HSE06-D3(BJ) against r²SCAN+rVV10": {"on_each_member's_sign": {"agree": 2, "disagree": 0}, "on_each_pair's_order": {"agree": 0, "disagree": 0, "too_close_to_tell": 1}, "mean_difference": 0.12, "mean_absolute_difference_as_percent_of_the_mean_size": 17.9, "mean_absolute_difference_in_changes_between_members_as_percent_of_their_mean_size": null}, "rev-vdW-DF2 against r²SCAN+rVV10": {"on_each_member's_sign": {"agree": 2, "disagree": 0}, "on_each_pair's_order": {"agree": 0, "disagree": 0, "too_close_to_tell": 1}, "mean_difference": 0.07, "mean_absolute_difference_as_percent_of_the_mean_size": 10.4, "mean_absolute_difference_in_changes_between_members_as_percent_of_their_mean_size": null}, "RPBE against r²SCAN+rVV10": {"on_each_member's_sign": {"agree": 2, "disagree": 0}, "on_each_pair's_order": {"agree": 0, "disagree": 0, "too_close_to_tell": 1}, "mean_difference": 0.48, "mean_absolute_difference_as_percent_of_the_mean_size": 71.6, "mean_absolute_difference_in_changes_between_members_as_percent_of_their_mean_size": null}, "ωB97M-V on a cluster against r²SCAN+rVV10": {"on_each_member's_sign": {"agree": 2, "disagree": 0}, "on_each_pair's_order": {"agree": 0, "disagree": 0, "too_close_to_tell": 1}, "mean_difference": 0.09, "mean_absolute_difference_as_percent_of_the_mean_size": 13.4, "mean_absolute_difference_in_changes_between_members_as_percent_of_their_mean_size": null}}}, {"quantity": "the reaction energy, in eV", "methods_and_checks": ["Plane-wave PAW DFT on slabs in VASP 6.6.1, with no zero-point terms. A learned potential proposed the structures, r²SCAN+rVV10 converged them, and any other method is a single point on those. Where 17 saddles from the same search were set against experiments, mostly for small molecules on silicon and metals, r²SCAN+rVV10's energy from the gas was off by 0.38 eV on average (70% of their mean size), and too low in 16. Against seven measured activation energies of eliminations from silanes, halodisilanes and germanes in the gas, r²SCAN+rVV10 with zero-point terms was off by 0.18 eV on average (8%), and missed our mark on the changes between like reactions (0.28 eV off, or about 100% of their mean size). On those molecules ωB97M-V (7%) and CCSD(T) (5%) met our marks. The highest step of one atom's removal didn't predict the measured activation energies of eight whole etches of Si and SiO₂, and missed our mark. Three of those, all by halogens or their atoms, had a stage for which no path to a stable product was found, and the other five were off by 0.8 eV on average (about 80%). These checks, and any counts of repeated searches, are from calculations in our DFT code, another code. The quickest 26 of 28 steps that were searched afresh in both codes had the same sort of outcome, though in one a search found only a part of the path. Their r²SCAN+rVV10 barriers and other energies differed by a mean 0.018 eV (under 2%), and by at most 0.05 eV but for two reaction energies (0.13 and 0.28 eV), whose searches probably found different products. The other 2 weren't compared. RPBE has no dispersion term, so can put a state that dispersion binds, as it does a large adsorbed molecule, far too high. The methods' agreement is therefore also counted without it. A value “on a cluster” is a hybrid's on the slab, corrected to the named method on a cluster that is cut from it, and so isn't independent of that hybrid's."], "members": [{"member": "to *Si (a back bond)", "r²SCAN+rVV10": 0.0, "HSE06-D3(BJ)": 0.33, "rev-vdW-DF2": 0.1, "RPBE": 0.48, "ωB97M-V on a cluster": 0.19}, {"member": "to *SiF (a dimer bond)", "note": "It's to the lowest product found. The path's own is -0.68 eV in r²SCAN+rVV10. ", "r²SCAN+rVV10": -0.75, "HSE06-D3(BJ)": -0.45, "rev-vdW-DF2": -0.6, "RPBE": -0.03}], "agreement": {"margin": 0.03, "all methods but RPBE and ωB97M-V on a cluster": {"on_each_member's_sign": {"agree": 1, "disagree": 0, "too_close_to_tell": 1}, "on_each_pair's_order": {"agree": 1, "disagree": 0}}, "all methods": {"on_each_member's_sign": {"agree": 0, "disagree": 0, "too_close_to_tell": 2}, "on_each_pair's_order": {"agree": 1, "disagree": 0}}, "HSE06-D3(BJ) against r²SCAN+rVV10": {"on_each_member's_sign": {"agree": 1, "disagree": 0, "too_close_to_tell": 1}, "on_each_pair's_order": {"agree": 1, "disagree": 0}, "mean_difference": 0.315, "mean_absolute_difference_as_percent_of_the_mean_size": 84.0, "mean_absolute_difference_in_changes_between_members_as_percent_of_their_mean_size": 4.0}, "rev-vdW-DF2 against r²SCAN+rVV10": {"on_each_member's_sign": {"agree": 1, "disagree": 0, "too_close_to_tell": 1}, "on_each_pair's_order": {"agree": 1, "disagree": 0}, "mean_difference": 0.125, "mean_absolute_difference_as_percent_of_the_mean_size": 33.3, "mean_absolute_difference_in_changes_between_members_as_percent_of_their_mean_size": 6.7}, "RPBE against r²SCAN+rVV10": {"on_each_member's_sign": {"agree": 0, "disagree": 0, "too_close_to_tell": 2}, "on_each_pair's_order": {"agree": 1, "disagree": 0}, "mean_difference": 0.6, "mean_absolute_difference_as_percent_of_the_mean_size": 160.0, "mean_absolute_difference_in_changes_between_members_as_percent_of_their_mean_size": 32.0}}}]}